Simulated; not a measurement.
{"formula": "SrBe3O4", "space_group": "P-62c", "property": "point defect", "of": {"defect": "Ga on Be's site", "site": ["Be", "4f", "1/3", "2/3", 0.5711]}, "method": {"name": "r²SCAN supercell at one k-point, searched from several starting structures in PBEsol, relaxed in VASP, given its energies by single points in our DFT code, corrected for its size, and set against HSE06's band edges", "program": "VASP 6.6.1 for the supercells' structures, with our DFT code for their energies, our DFT code for the band edges and the permittivity, and pydefect 0.10.1 for the correction", "known_error": "Twenty donors' levels were 0.15 eV from measured ones on average, but the seven deeper than 0.1 eV were 0.4 off and the worst 1.4; formation energies were 0.5 eV off for Schottky and Frenkel pairs, nearly all in halides, and a like calculation of neutral oxygen vacancies was 0.8 eV off. All those tests but the oxygen vacancies' had VASP's energies for the supercells, and not our DFT code's. The cells weren't relaxed again in our DFT code, which would usually change the energies only slightly. A capture's relaxation and emission peak are more sensitive to that."}, "notes": ["The remaining notes are on the crystal's structure and ground state.", "The gap in r²SCAN is typically 20 to 30% too narrow, by our tests."], "caution": "Some of these results are doubtful; see the notes after them.", "structure": {"cell": {"a": 4.587, "c": 8.917}, "sites": [["Sr", "2c", "1/3", "2/3", 0.25], ["Be", "2a", 0, 0, 0], ["Be", "4f", "1/3", "2/3", 0.5711], ["O", "2d", "2/3", "1/3", 0.25], ["O", "6g", 0.3344, 0, 0]], "relaxed_in": "r²SCAN", "starting_structure": "a measured one from the Crystallography Open Database"}, "values": {"host_band_gap_eV": 5.72, "stable_charges": [1, -1], "transition_levels": [{"charges": "+1/-1", "above_valence_band_eV": 4.43, "below_conduction_band_eV": 1.3}], "formation_energy_with_fermi_level_at_valence_band_top_eV": {"+1": -2.07, "0": 2.6, "-1": 6.79, "-2": 12.55, "-3": 19.05}, "formation_energy_with_fermi_level_in_mid_gap_eV": 0.8, "growth_for_these_energies": {"favours_the_defect": "most", "chemical_potentials_from_elements_at_0_K_eV": {"Ga": -0.03, "Be": -2.2}, "in_equilibrium_with": ["solid BeO from the Materials Project", "solid SrGa₄ from the Materials Project", "solid Sr₃Ga₄O₉ from the Materials Project"]}, "capture_of_a_carrier": {"charge_before": -1, "captures": "hole", "zero_phonon_line_eV": 4.18, "relaxation_energy_eV": 2.14, "mean_phonon_energy_meV": 44, "huang_rhys_factor": 48.1, "classical_barrier_to_nonradiative_capture_eV": 0.49, "emission_peak_if_radiative_eV": 2.05, "emission_width_at_300_K_eV": 0.87}}, "ground_state": {"method": "r²SCAN", "program": "our DFT code", "energy_above_hull_meV_per_atom": 0, "magnetic_order": "none"}, "notes_on_the_results": {"notes": ["Charges from +1 to −3 were calculated, in a supercell of 112 atoms whose images lie 10.0 Å apart. There, at one mean-value k-point, away from Γ, VASP relaxed 23 defect structures with PBEsol, and then, with r²SCAN, the best at each charge that the defect held. A relaxation stops, often at its first step in the second functional, once it is predicted to gain under 4 meV more in the first or 8 meV in the second, and that gain is counted. One that runs out of steps may have up to 50 meV left. The size correction (after Kumagai and Oba) uses a static permittivity of 8.0 to 8.8 by axis. Of two sites it is on the one that is lowest at a charge of +1, by 0.69 eV in PBEsol. Its other charges were started only there, and on another site its levels may differ.", "Aligned by the mean electrostatic potential, HSE06's valence-band top lies 0.81 eV below r²SCAN's, and its conduction-band bottom 0.27 eV above r²SCAN's, whose gap is 4.65 eV with the supercell's settings. Unless it is said below, a deep level stays put while those edges move, so its depth changes by that edge's shift.", "The formation energies and levels are from single points in our DFT code with r²SCAN, at the same k-point, on the structures that VASP relaxed: the perfect cell's and the defect's at charges of +1, 0, −1, −2 and −3. The elements' energies are our DFT code's too, as the chemical potentials are. The structures, the spins, the orbitals that decide which states count and the relaxation that follows a capture are VASP's. So are r²SCAN's own gap and band edges above, and the energy by which the perfect crystal traps a carrier, which therefore compares only roughly with the energies here.", "The level (+1/−1) takes more than one electron at once (negative U), and there the charge 0 lies 0.24 eV higher.", "At a charge of +1, it has 4 O at 1.76 to 1.82 Å, where Be had 4 O at 1.59 to 1.65 Å. At a charge of −1, it has 3 O at 1.97 to 2.09 Å, where Be had 4 O at 1.59 to 1.65 Å (of which 1 O is now 2.60 Å away), and lies 0.4 Å off the site, and one O atom has moved 1.6 Å away from the defect's site.", "At a charge of −1 the defect can capture a hole from the valence-band top, which frees 4.18 eV. The atoms then move, by 4.5 amu^½ Å in mass-weighted distance, and give 2.14 eV to phonons, so the emission peaks at 2.05 eV. Of that relaxation, 0.40 eV is the correction for the cell's size, mostly for the ions' polarisation beyond it. The motion and its forces are only those within the cell. By the forces that set off that motion, the phonons' mean energy is 44 meV, and so the Huang–Rhys factor is 48. That makes the band 0.73 eV wide at half its height in the cold, and 0.87 eV at 300 K. The two states' parabolas cross 0.49 eV up, which is the classical barrier to capture without light. Any error in HSE06's gap passes into these energies. This capture is at the level (0/−1), 4.18 eV above the valence-band top and 1.54 eV below the conduction-band bottom. That isn't among the levels above, since the state at a charge of 0 misses being stable by 0.24 eV where it comes nearest. In that state, with one unpaired electron and 77% of the atoms' spin on one Ga and two O, it has 4 O at 1.88 to 1.99 Å, where Be had 4 O at 1.59 to 1.65 Å, and lies 0.3 Å off the site, and one O atom has moved 0.8 Å off its site. Stiff modes rule the phonons' mean energy, so the Huang–Rhys factor is a lower bound. The hole is taken from its band's edge, though by this method it first traps itself in this crystal, by 0.70 eV, which would lower the zero-phonon line by as much. In our tests in GaN, this method's emission peaks were 0.15 to 0.9 eV too low.", "O₂ is taken as no richer than at 1000 K and 1 bar, and all else is at 0 K. With the Fermi level less than 2.07 eV above the valence-band top its energy is below zero, so it would form until it had pushed the Fermi level back.", "The size correction reaches 1.7 eV, so the energy at a charge of −3 is less sure. Only the nearest neighbours are listed, so longer bonds may be left out. HSE06 often makes so wide a gap too narrow, by a few tenths of an eV or, in the widest, by over 2 eV, so levels may lie further from one edge or both than is given, and one just inside the true gap may be missed. The edges' error also passes into the formation energies of charged states, and of those with a shallow or localised carrier."]}, "run_times": {"this_property": ["Our DFT code, r²SCAN single point, 7 runs: from 10 s (16 atoms, 75 k-points) to 68 s (112 atoms, 1 k-point, spin-polarised, charged cell) on 4 vCPUs, summing to 5.6 min.", "Our DFT code, HSE06 single point with band energies (16 atoms, 48 k-points, bands at 1 k-point): 12 s on 16 vCPUs (AMD EPYC).", "Our DFT code, r²SCAN single point with band energies (16 atoms, 196 k-points, bands at 4 k-points): 14 s on 4 vCPUs (Intel Xeon).", "Our DFT code, r²SCAN DFPT Γ-point phonons, permittivity and Born charges with their ground state (16 atoms, 75 k-points, further k-points of its own for the field's response): 21 s on 16 vCPUs (AMD EPYC).", "pydefect, finite-size charge corrections, 27 runs: 2 to 4 s each on 4 vCPUs (AMD EPYC), summing to 74 s.", "Its runs, timed or not, include those on the perfect crystal, and any on an element, but not those behind its hull of competing phases."]}}